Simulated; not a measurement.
{"formula": "RaSrMn2O6", "space_group": "P6_3/mmc", "property": "relaxed structure and formation energy", "method": {"name": "r²SCAN+U (U = 1.7 eV on Mn)", "program": "dft", "known_error": "On oxides and halides with a U in our tests, it missed measured formation enthalpies by 0.03 eV per atom and volumes by 1% on average."}, "notes": ["DFT took every step of the relaxation. No distortion of lower symmetry was looked for, except any that an order of spins or orbitals brings, so the crystal may be unstable against one.", "The values with spin–orbit coupling rest on a further run, with no atom moved and the spins started along c. All the others leave it out.", "The hull is built from a list of measured and predicted phases of these elements, in the same method. Most of those were relaxed by a learned potential and then loosely by DFT, which in a few left the potential's cell as it was.", "The energies of the metals with a U, and of O₂, F₂ and Cl₂, each have a shift that is fitted to measured formation enthalpies.", "A label such as O1 counts that element's sites, in the structure's order.", "The formation energy is relative to bcc Ra, fcc Sr (ferromagnetic in r²SCAN, unlike the real metal; the moments lower that metal by about 8 meV per Sr atom), Mn's fitted energy and O₂'s fitted energy.", "Our list of phases has no other structure of this formula, so none was compared.", "Nearly all the compounds of Ra from which the hull is built are copies of like elements' compounds, so a missing competing phase is likelier than usual.", "Radium has no stable isotope, so this crystal is radioactive.", "In our tests on oxides, the gap in r²SCAN with a U missed measured ones by 0.5 eV on average, and was about as often too wide as too narrow.", "r²SCAN+U can choose the wrong magnetic order, or give one to a crystal that really has none."], "values": {"formation_energy_eV_per_atom": -2.487, "energy_above_hull_meV_per_atom": 31, "band_gap_eV": 2.3, "gap_is_direct": true, "least_direct_gap_eV": 2.3, "density_g_per_cm3": 6.86, "volume_Å3_per_atom": 12.57, "magnetic_order": "antiferromagnetic", "kind_of_order_is_decided_in_this_method": true, "net_moment_μB_per_formula_unit": 0.0, "formation_energy_with_spin_orbit_eV_per_atom": -2.487, "band_gap_with_spin_orbit_eV": 2.22, "dimensions_of_bonding": 3, "is_polar": false, "nearest_neighbours_Å": {"Mn–O": 1.9, "Sr–O": 2.8, "Ra–O": 2.82}, "neighbours": {"Ra": "12 O (6 at 2.82 and 6 at 2.93 Å) [RaO₁₂ cuboctahedron]", "Sr": "12 O (6 at 2.80 and 6 at 2.83 Å) [SrO₁₂ anticuboctahedron]", "Mn": "6 O (3 at 1.90 and 3 at 1.92 Å) [MnO₆ octahedron, angles 81 to 95°]", "O1": "2 Mn at 1.92 Å (180° apart), 2 Sr at 2.80 Å and 2 Ra at 2.82 Å", "O2": "2 Mn at 1.90 Å (83° apart), 2 Sr at 2.83 Å and 2 Ra at 2.93 Å"}, "shortest_distances_of_other_pairs_Å": {"Mn–Mn": 2.53, "Sr–Mn": 3.3, "Ra–Mn": 3.41, "Ra–Sr": 3.98}, "lowest_mixture_of_other_formulas": [{"formula": "RaMnO3", "space_group": "P6_3/mmc", "share_of_atoms": 0.5, "formation_energy_eV_per_atom": -2.487, "structure_is_by_analogy": true}, {"formula": "SrMnO3", "space_group": "C222_1", "share_of_atoms": 0.5, "formation_energy_eV_per_atom": -2.551, "structure_is_from": "the Materials Project"}], "energy_above_that_mixture_meV_per_atom": 31}, "structure": {"cell": {"a": 5.64, "c": 9.128}, "sites": [["Ra", "2a", 0, 0, 0], ["Sr", "2c", "1/3", "2/3", 0.25], ["Mn", "4f", "1/3", "2/3", 0.6113], ["O", "6g", 0.5, 0, 0], ["O", "6h", 0.812, 0.624, 0.25]], "relaxed_in": "r²SCAN+U (U = 1.7 eV on Mn)", "before_relaxation": {"source": "a guess, made by putting other elements into another crystal's structure, with its cell estimated from like compounds, by learned potentials and a fit to DFT's volumes", "space_group": "P6_3/mmc", "cell": {"a": 5.608, "c": 9.078}, "sites": [["Ra", "2a", 0, 0, 0], ["Sr", "2c", "1/3", "2/3", 0.25], ["Mn", "4f", "1/3", "2/3", 0.6122], ["O", "6g", 0.5, 0, 0], ["O", "6h", 0.8148, 0.6296, 0.25]]}}, "notes_on_the_results": {"notes": ["Through its 12 O, Ra shares faces with 2 Ra, 6 Sr and 6 Mn, and corners with 6 Ra and 6 Mn. Through its 12 O, Sr shares faces with 6 Ra and 8 Mn, and corners with 12 Sr. Through its 6 O, Mn shares faces with 3 Ra, 4 Sr and 1 Mn, and corners with 3 Ra and 3 Mn (Mn–O–Mn 180°).", "The relaxed crystal is itself among the listed phases, one built by analogy with a form of BaSrMn₂O₆.", "Occupations of the d shells' natural orbitals, out of 1 for each spin, with U = 1.7 eV on Mn: Mn, majority 0.99 × 3, 0.48 × 2 and minority 0.32 × 2, 0.15 × 3.", "The band gap is direct, at Γ."]}, "run_times": {"relaxation_and_ground_state": ["r²SCAN+U single point, 7 runs (20 atoms, 48 k-points): from 17 s (light settings) to 52 s (spin-polarised) on 4 vCPUs (Intel Xeon), summing to 4.7 min.", "r²SCAN+U single point, 6 runs (spin-polarised): from 16 s (20 atoms, 196 k-points) to 47 s (40 atoms, 24 k-points, light settings) on 16 vCPUs, summing to 3.6 min.", "r²SCAN+U relaxation, 2 runs (20 atoms, 48 k-points, spin-polarised): 33 s (6 steps) and 75 s (7 steps) on 16 vCPUs.", "r²SCAN+U single point with band energies, 2 runs (20 atoms, 196 k-points, spin-polarised): 59 s (bands at 6 k-points) and 62 s (bands at 48 k-points) on 16 vCPUs (Intel Xeon).", "r²SCAN+U single point with band energies (20 atoms, 48 k-points, bands at 9 k-points, spin-polarised): 1.9 min on 4 vCPUs (Intel Xeon).", "r²SCAN+U+SOC single point with band energies (20 atoms, 48 k-points, bands at 9 k-points): 2.0 min on 16 vCPUs (Intel Xeon).", "Together these used 3.0 vCPU-hours."]}}